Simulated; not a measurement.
{"formula": "InTaS2", "space_group": "P-6m2", "property": "band gap", "method": {"name": "HSE06, without phonons or spin–orbit coupling, but for the values that name the coupling", "program": "dft", "known_error": "In our tests HSE06 closed several narrow gaps, of up to 0.3 eV, and an optical one of 0.75 eV. A zero can also be false where the real crystal has a lower symmetry."}, "notes": ["The calculation keeps the crystal's symmetry, so it could miss a gap that needs orbitals or charges to order, or atoms to pair."], "caution": "The crystal's structure or ground state is in some doubt; see the notes after the results.", "values": {"band_gap_eV": 0.0, "band_gap_with_spin_orbit_eV": 0.0}, "structure": {"cell": {"a": 3.31, "c": 8.817}, "sites": [["In", "1a", 0, 0, 0], ["Ta", "1d", "1/3", "2/3", 0.5], ["S", "2g", 0, 0, 0.3235]], "relaxed_in": "r²SCAN", "starting_structure": "a calculated one from the Materials Project"}, "ground_state": {"method": "r²SCAN", "program": "dft", "energy_above_hull_meV_per_atom": 0, "band_gap_eV": 0.0, "band_gap_with_spin_orbit_eV": 0.0, "magnetic_order": "none"}, "notes_on_the_results": {"notes": ["When HSE06 is made self-consistent with spin–orbit coupling, there is still no gap.", "The remaining notes are on the crystal's structure and ground state.", "Learned potentials relaxed some other structures of this formula and put them higher, and DFT didn't calculate them, so one may still be lower."]}, "run_times": {"this_property": ["HSE06 single point with band energies (4 atoms, 192 k-points, bands at 5 k-points): 40 s on 16 vCPUs (AMD EPYC).", "HSE06 single point (4 atoms, 192 k-points): 11 s on 16 vCPUs (Intel Xeon).", "r²SCAN+SOC single point with band energies (4 atoms, 400 k-points, with a search for the band edges): 32 s on 16 vCPUs (Intel Xeon).", "HSE06+SOC single point with band energies (4 atoms, 192 k-points, bands at 3 k-points): 2.2 min on 16 vCPUs (AMD EPYC).", "Together these used 57 vCPU-minutes."]}}